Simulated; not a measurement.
{"formula": "AgIn2PSe2", "space_group": "I-4m2", "property": "point defect", "of": {"defect": "P on Se's site"}, "method": {"name": "r²SCAN+rVV10 supercell at one k-point, searched from several starting structures in PBEsol, corrected for its size, and set against HSE06's band edges", "program": "VASP 6.6.1, with our DFT code for the band edges and the permittivity, and pydefect 0.10.1 for the correction", "known_error": "This sort of defect wasn't checked systematically, but donors' levels deeper than 0.1 eV were 0.4 eV from measured ones on average, and anion vacancies' 0.6 eV; formation energies were 0.5 eV off for Schottky and Frenkel pairs, nearly all in halides, and a like calculation of neutral oxygen vacancies was 0.8 eV off."}, "notes": ["The remaining notes are on the crystal's structure and ground state.", "r²SCAN+rVV10 puts Cu's and Ag's filled d levels too high, so such a compound's gap is typically 0.6 to 1.1 eV too narrow, and can close."], "caution": "Some of these results are doubtful; see the notes after them.", "values": {"host_band_gap_eV": 0.86, "stable_charges": [0, -1], "transition_levels": [{"charges": "0/-1", "above_valence_band_eV": 0.67, "below_conduction_band_eV": 0.18}], "formation_energy_with_fermi_level_at_valence_band_top_eV": {"+1": 1.24, "0": 0.78, "-1": 1.45}, "formation_energy_with_fermi_level_in_mid_gap_eV": 0.78, "growth_for_these_energies": {"favours_the_defect": "most", "chemical_potentials_from_elements_at_0_K_eV": {"P": -0.06, "Se": -0.7}, "in_equilibrium_with": ["the phases into which the crystal would decompose, in its place", "elemental Ag", "solid AgP₂ from the Materials Project", "solid InP from the Materials Project", "solid AgIn₅Se₈ (structure by analogy)"]}, "unpaired_electrons": {"0": 1, "-1": 0}, "capture_of_a_carrier": {"charge_before": -1, "captures": "hole", "zero_phonon_line_eV": 0.67, "relaxation_energy_eV": 0.16, "mean_phonon_energy_meV": 16, "huang_rhys_factor": 9.6, "classical_barrier_to_nonradiative_capture_eV": 0.43, "emission_peak_if_radiative_eV": 0.52, "emission_width_at_300_K_eV": 0.22}}, "structure": {"cell": {"a": 4.18, "c": 18.456}, "sites": [["Ag", "2a", 0, 0, 0], ["In", "4e", 0, 0, 0.3289], ["P", "2c", 0, 0.5, 0.25], ["Se", "4f", 0, 0.5, 0.5865]], "relaxed_in": "r²SCAN+rVV10", "starting_structure": "a calculated one, made by putting other elements into a structure from the Materials Project or the Crystallography Open Database and relaxing it with the learned potential PET-OMat"}, "ground_state": {"method": "r²SCAN+rVV10", "program": "our DFT code", "energy_above_hull_meV_per_atom": 16, "magnetic_order": "none"}, "notes_on_the_results": {"notes": ["Charges from +1 to −1 were calculated, in a supercell of 54 atoms whose images lie 12.5 Å apart. There, at one mean-value k-point, away from Γ, VASP relaxed ten defect structures with PBEsol, and then, with r²SCAN+rVV10, the best at each charge that the defect held. A relaxation stops, often at its first step in the second functional, once it is predicted to gain under 4 meV more in the first or 8 meV in the second, and that gain is counted. One that runs out of steps may have up to 50 meV left. The size correction (after Kumagai and Oba) uses a static permittivity of 10.1 to 11.3 by axis, from our DFT code's perturbation theory with r²SCAN. That functional gives this crystal a direct gap of only 0.37 eV, so the permittivity is a rough one, from a coarse k-mesh that avoids the points of high symmetry.", "Aligned by the mean electrostatic potential, HSE06's valence-band top lies 0.34 eV below r²SCAN+rVV10's, and its conduction-band bottom 0.20 eV above r²SCAN+rVV10's, whose gap is 0.31 eV with the supercell's settings. Unless it is said below, a deep level stays put while those edges move, so its depth changes by that edge's shift.", "No positive state was found to be stable in the gap (though the crossing (+1/0) lies only 0.46 eV inside the valence band).", "At a charge of −1, it has 2 Ag at 2.38 to 2.44 Å and 2 In at 2.48 Å, where Se had 2 In at 2.61 Å and 2 Ag at 2.63 Å. At a charge of 0, with one unpaired electron and 58% of the atoms' spin on one P and two Ag, it has 2 Ag at 2.39 to 2.47 Å and 2 In at 2.52 Å, where Se had 2 In at 2.61 Å and 2 Ag at 2.63 Å.", "At a charge of +1 it or the atoms near it can rearrange, but the best such structure that was found misses being stable by 0.46 eV where it comes nearest: it has 1 Se at 2.37 Å, 1 Ag at 2.49 Å and 2 In at 2.61 Å, where Se had 2 In at 2.61 Å and 2 Ag at 2.63 Å (of which 1 Ag is now 4.08 Å away), and lies 1.1 Å off the site, and one Ag atom has moved 0.9 Å off its site.", "These energies put the crystal 16 meV per atom above its competing phases of other formulas, which is within the functional's error, so it is taken as level with them, which narrows the chemical potentials' range or fixes them.", "At a charge of −1 the defect can capture a hole from the valence-band top, which frees 0.67 eV. The atoms then move, by 3.3 amu^½ Å in mass-weighted distance, and give 0.16 eV to phonons, so the emission peaks at 0.52 eV. Of that relaxation, 0.05 eV is the correction for the cell's size, mostly for the ions' polarisation beyond it. The motion and its forces are only those within the cell. By the forces that set off that motion, the phonons' mean energy is 16 meV, and so the Huang–Rhys factor is 9.6. That makes the band 0.12 eV wide at half its height in the cold, and 0.22 eV at 300 K. The two states' parabolas cross 0.43 eV up, which is the classical barrier to capture without light. Any error in HSE06's gap passes into these energies. Stiff modes rule the phonons' mean energy, so the Huang–Rhys factor is a lower bound. In our tests in GaN, this method's emission peaks were 0.15 to 0.9 eV too low.", "These further numbers aren't settled. At a charge of 0 the search for a trapped hole found one that is bound by 0.70 eV, but only 22% of it lies on its leading atom.", "The level (0/−1) lies inside r²SCAN's own conduction band, and would leave the gap if it moved with that edge to HSE06's. Only the nearest neighbours are listed, so longer bonds may be left out."]}, "run_times": {"this_property": ["Our DFT code, r²SCAN single point, 2 runs (6 atoms): 8 s (64 k-points) and 12 s (243 k-points) on 4 vCPUs (AMD EPYC).", "Our DFT code, r²SCAN single point with band energies, 4 runs (6 atoms): from 8 s (147 k-points, bands at 4 k-points) to 20 s (144 k-points, bands at 92 k-points) on 4 vCPUs (AMD EPYC), summing to 49 s.", "Our DFT code, HSE06 single point, 2 runs (6 atoms, 147 k-points): 35 to 42 s each on 16 vCPUs (AMD EPYC).", "Our DFT code, r²SCAN DFPT permittivity and Born charges with their ground state (6 atoms, 64 k-points): 3.1 min on 4 vCPUs (AMD EPYC).", "Our DFT code, r²SCAN DFPT Γ-point phonons with their ground state (6 atoms, 64 k-points): 12 min on 4 vCPUs (AMD EPYC).", "pydefect, finite-size charge corrections, 16 runs: 2 to 3 s each on 4 vCPUs (AMD EPYC), summing to 39 s.", "Its runs, timed or not, include those on the perfect crystal, and any on an element, but not those behind its hull of competing phases."]}}